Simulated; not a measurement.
{"formula": "AlF3", "space_group": "Cmcm", "property": "point defect", "of": {"defect": "interstitial Cu"}, "method": {"name": "HSE06 supercell at one k-point, with the atoms held where r²SCAN left them after a search in PBEsol, and corrected for its size", "program": "VASP 6.6.1, with our DFT code for the band gap and the permittivities, and pydefect 0.10.1 for the correction", "known_error": "This sort of defect wasn't checked systematically, but donors' levels deeper than 0.1 eV were 0.3 eV from measured ones on average, and anion vacancies' 0.5 eV."}, "notes": ["Charges from +3 to −1 were calculated, in a supercell of 72 atoms whose images lie 9.9 Å apart. There, at one mean-value k-point, away from Γ, VASP relaxed 16 defect structures with PBEsol, and then, with r²SCAN, the best at each charge that the defect held. A relaxation stops, often at its first step in the second functional, once it is predicted to gain under 4 meV more in the first or 8 meV in the second, and that gain is counted. One that runs out of steps may have up to 50 meV left. The size correction (after Kumagai and Oba) uses a static permittivity of 4.1 to 4.3 by axis.", "Where Cu has a partly filled d or f shell, its levels are less sure, since its structures and spins are r²SCAN's, and a hybrid too can misplace such a shell.", "Each charge's spin was chosen in PBEsol, at a k-point that splits degenerate levels, so a higher one may be the true one. Only its likeliest places were calculated, so a lower one may have been missed. Only the nearest neighbours are listed, so longer bonds may be left out.", "The remaining notes are on the crystal's structure and ground state.", "A real form can lie above another if it is made at high pressure or temperature. DFT can also misrank two forms, as r²SCAN puts rutile above anatase, and hcp Co above bcc.", "The gap of a halide in r²SCAN is typically 25 to 35% too narrow, by our tests."], "caution": "Some of these results are doubtful; see the notes after them.", "values": {"host_band_gap_eV": 10.26, "stable_charges": [2, 1, 0, -1], "transition_levels": [{"charges": "+2/+1", "above_valence_band_eV": 2.08, "below_conduction_band_eV": 8.17}, {"charges": "+1/0", "above_valence_band_eV": 7.06, "below_conduction_band_eV": 3.2}, {"charges": "0/-1", "above_valence_band_eV": 9.4, "below_conduction_band_eV": 0.86}]}, "structure": {"cell": {"a": 6.927, "b": 11.936, "c": 7.083}, "sites": [["Al", "4a", 0, 0, 0], ["Al", "8d", 0.25, 0.25, 0], ["F", "4c", 0, 0.0274, 0.25], ["F", "8f", 0, 0.2861, 0.0355], ["F", "8g", 0.2223, 0.7269, 0.25], ["F", "16h", 0.1841, 0.1051, 0.5313]], "relaxed_in": "r²SCAN", "starting_structure": "a measured one from the Crystallography Open Database"}, "ground_state": {"method": "r²SCAN", "program": "our DFT code", "energy_above_hull_meV_per_atom": 8, "magnetic_order": "none"}, "notes_on_the_results": {"notes": ["VASP then ran HSE06 on four of the defect's structures and on the perfect cell, with the atoms held. Those are the states that were stable in r²SCAN or might become so, and the hybrid hasn't tested any other charge. The valence-band top is the perfect cell's highest level, moved by r²SCAN's step from its k-point to the true top, and the gap of 10.3 eV is HSE06's by our DFT code.", "As the Fermi level rises through the gap, the defect's charge goes from +2 to +1, then 0, then −1. (+2/+1) lies 2.08 eV above the valence-band top and 8.17 eV below the conduction-band bottom. (+1/0) lies 7.06 eV above the valence-band top and 3.20 eV below the conduction-band bottom. (0/−1) lies 9.40 eV above the valence-band top and 0.86 eV below the conduction-band bottom.", "Counting from the valence-band top, the study from r²SCAN's energies, in the same gap, has (+2/+1) at 2.20 eV; (+1/0) at 6.93 eV; (0/−1) at 9.18 eV.", "At a charge of +1, it has 6 F at 2.31 to 2.62 Å. At a charge of 0, with one unpaired electron and 82% of the atoms' spin on one Cu, it has 16 F at 2.98 to 3.49 Å. At a charge of +2, with one unpaired electron and 83% of the atoms' spin on one Cu, it has 5 F at 1.96 to 2.29 Å. At a charge of −1, it has 16 F at 3.08 to 3.52 Å.", "HSE06 often makes so wide a gap too narrow, by a few tenths of an eV or, in the widest, by over 2 eV, so levels may lie further from one edge or both than is given, and one just inside the true gap may be missed.", "The remaining notes are on the crystal's structure and ground state.", "The crystal lies 8 meV per atom above another structure of this formula, a measured one (COD 1000467) in space group R-3c."]}, "run_times": {"this_property": ["Our DFT code, r²SCAN single point (24 atoms, 36 k-points): 9 s on 4 vCPUs (AMD EPYC).", "Our DFT code, HSE06 single point with band energies (24 atoms, 3×3×3 k-mesh, bands at 1 k-point): 30 s on 16 vCPUs (AMD EPYC).", "Our DFT code, r²SCAN single point with band energies (24 atoms, 84 k-points, bands at 4 k-points): 16 s on 4 vCPUs (AMD EPYC).", "Our DFT code, r²SCAN DFPT Γ-point phonons, permittivity and Born charges with their ground state (24 atoms, 36 k-points, further k-points of its own for the field's response): 34 s on 16 vCPUs (AMD EPYC).", "pydefect, finite-size charge corrections, 21 runs: 2 to 5 s each on 4 vCPUs (AMD EPYC), summing to 50 s.", "Its runs, timed or not, include those on the perfect crystal, and the semilocal search for the defect's structures."]}}